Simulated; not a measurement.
{"formula": "Ho2FeGa8", "space_group": "P4/mmm", "property": "altermagnetism and spin splitting", "method": {"name": "r²SCAN", "program": "our DFT code", "known_error": "Its classing of a given order agreed with a second analysis for all 137 antiferromagnets in our tests, so it is as sure as the calculated order and structure."}, "notes": ["In the calculated order, spins are opposed in all of the Fe–Fe pairs at 4.20 Å and in none at 5.94 Å. The real crystal's pattern can be another.", "The class leaves out the moments of the 4f electrons that are held in the core, and so holds only while those have no order of their own.", "The remaining notes are on the crystal's structure and ground state.", "Ho is calculated as trivalent, with its 4f electrons held in the core, so their moment and levels are left out. Its PAW file is pslibrary's, regenerated with an added f projector that was set by agreement with VASP.", "r²SCAN puts the magnetic metals Cr, Fe and Co too low in energy beside many of their compounds, so one that has been made can seem unstable, most of all where that element is among its competing phases.", "r²SCAN can give a metal moments that are too large, or that the real one lacks, and can choose the wrong order."], "structure": {"cell": {"a": 4.199, "c": 11.056}, "sites": [["Ho", "2g", 0, 0, 0.3079], ["Fe", "1a", 0, 0, 0], ["Ga", "2e", 0, 0.5, 0.5], ["Ga", "2h", 0.5, 0.5, 0.3063], ["Ga", "4i", 0, 0.5, 0.1179]], "relaxed_in": "r²SCAN", "starting_structure": "a calculated one from the Materials Project"}, "values": {"is_altermagnet_without_4f_moments": false, "largest_spin_moment_within_a_sphere_without_4f_moments_μB": 2.02}, "ground_state": {"method": "r²SCAN", "program": "our DFT code", "energy_above_hull_meV_per_atom": 13, "magnetic_order_without_4f_moments": "antiferromagnetic"}, "notes_on_the_results": {"notes": ["It isn't an altermagnet, since a translation takes one spin's atoms to the other's, which makes the two spins' bands the same at every k-point. None of the orders that were searched is one."]}}